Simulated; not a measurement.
{"formula": "La2IrZn5", "space_group": "Cmcm", "property": "relaxed structure and formation energy", "method": {"name": "r²SCAN", "program": "dft", "known_error": "On alloys and other crystals with few anions or none in our tests, it missed measured formation enthalpies by 0.05 eV per atom and volumes by 1.5% on average. Its competing phases and elements may have used any of our builds. Put on one zero, their energies agreed within 0.13 meV per atom in nine of ten, but about one magnetic run in fifty ended in another state."}, "notes": ["A learned potential took the relaxation's first steps, and DFT finished it. No distortion of lower symmetry was looked for, except any that an order of spins or orbitals brings, so the crystal may be unstable against one.", "The values with spin–orbit coupling rest on a further run, with no atom moved. All the others leave it out.", "The hull is built from a list of measured and predicted phases of these elements, in the same method. Most of those were relaxed by a learned potential and then loosely by DFT, which in a few left the potential's cell as it was.", "In our tests the cohesive energies of 22 transition metals missed by 0.4 eV per atom on average, and a compound carries its elements' errors in proportion.", "The states at the Fermi level are averaged over about 0.1 eV.", "A label such as La1 counts that element's sites, in the structure's order.", "The formation energy is relative to double hcp La, fcc Ir and hcp Zn.", "Our list of phases has no other structure of this formula, so none was compared."], "structure": {"cell": {"a": 4.317, "b": 16.395, "c": 9.034}, "sites": [["La", "4a", 0, 0, 0], ["La", "4c", 0, 0.1881, 0.25], ["Ir", "4c", 0, 0.5572, 0.25], ["Zn", "4c", 0, 0.4016, 0.25], ["Zn", "8f", 0, 0.1898, 0.6119], ["Zn", "8f", 0, 0.3483, 0.5143]], "relaxed_in": "r²SCAN", "before_relaxation": {"source": "a calculated one from the Alexandria database", "space_group": "Cmcm", "cell": {"a": 4.334, "b": 16.469, "c": 9.179}, "sites": [["La", "4a", 0, 0, 0], ["La", "4c", 0, 0.1874, 0.25], ["Ir", "4c", 0, 0.5588, 0.25], ["Zn", "4c", 0, 0.4024, 0.25], ["Zn", "8f", 0, 0.1901, 0.6118], ["Zn", "8f", 0, 0.3489, 0.5152]]}}, "values": {"formation_energy_eV_per_atom": -0.435, "energy_above_hull_meV_per_atom": 54, "cohesive_energy_eV_per_atom": 3.23, "band_gap_eV": 0.0, "states_at_fermi_level_per_eV_per_atom": 0.6, "unenhanced_sommerfeld_coefficient_mJ_per_K2_per_mol_of_atoms": 1.4, "density_g_per_cm3": 8.28, "volume_Å3_per_atom": 19.98, "magnetic_order": "none", "formation_energy_with_spin_orbit_eV_per_atom": -0.431, "band_gap_with_spin_orbit_eV": 0.0, "states_at_fermi_level_with_spin_orbit_per_eV_per_atom": 0.61, "dimensions_of_bonding": 3, "is_polar": false, "nearest_neighbours_Å": {"Zn–Zn": 2.5, "Ir–Zn": 2.55, "La–Ir": 3.04}, "neighbours": {"La1": "4 Ir at 3.26 Å, 10 Zn (2 at 3.27, 4 at 3.30 and 4 at 3.52 Å) and 2 La at 3.82 Å", "La2": "2 Ir at 3.04 Å, 13 Zn at 3.09 to 3.55 Å and 2 La at 3.82 Å", "Ir": "3 Zn (1 at 2.55 and 2 at 2.63 Å) and 6 La (2 at 3.04 and 4 at 3.26 Å)", "Zn1": "6 Zn (2 at 2.54 and 4 at 2.91 Å), 1 Ir at 2.55 Å and 5 La (1 at 3.50 and 4 at 3.52 Å)", "Zn2": "6 Zn at 2.50 to 2.91 Å and 4 La (2 at 3.20 and 2 at 3.27 Å)", "Zn3": "4 Zn (2 at 2.52, 1 at 2.54 and 1 at 2.74 Å), 1 Ir at 2.63 Å and 4 La (2 at 3.09 and 2 at 3.30 Å)"}, "lowest_mixture_of_other_formulas": [{"formula": "LaZn4", "space_group": "Cmcm", "share_of_atoms": 0.625, "formation_energy_eV_per_atom": -0.372, "structure_is_from": "the Materials Project"}, {"formula": "LaIrZn", "space_group": "Pnma", "share_of_atoms": 0.375, "formation_energy_eV_per_atom": -0.681, "structure_is_by_analogy": true}], "energy_above_that_mixture_meV_per_atom": 54}, "notes_on_the_results": {"notes": ["No lower state came from starting with parallel or opposed spins."]}, "run_times": {"relaxation_and_ground_state": ["The learned potential PET-MAD, first guess at the structure, which DFT may not use (16 atoms): 10 s on 4 vCPUs (Intel Xeon).", "r²SCAN single point, 3 runs (16 atoms): from 15 s (120 k-points, light settings) to 27 s (48 k-points, spin-polarised) on 4 vCPUs (AMD EPYC), summing to 59 s.", "r²SCAN single point, 9 runs: from 7 s (16 atoms, 120 k-points, spin-polarised, light settings) to 31 s (32 atoms, 60 k-points, spin-polarised, light settings) on 16 vCPUs, summing to 2.6 min.", "r²SCAN relaxation (16 atoms, 108 k-points, 6 steps): 20 s on 16 vCPUs (Intel Xeon).", "r²SCAN single point with band energies (16 atoms, 160 k-points, bands at 133 k-points): 18 s on 16 vCPUs (AMD EPYC).", "r²SCAN single point with density of states (16 atoms, 80 k-points, 640-point k-mesh for the density of states): 18 s on 16 vCPUs (AMD EPYC).", "r²SCAN+SOC single point with density of states (16 atoms, 80 k-points, 640-point k-mesh for the density of states): 60 s on 16 vCPUs (AMD EPYC).", "Together these used 77 vCPU-minutes."]}}